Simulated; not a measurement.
{"formula": "Rb2Ba3Br8", "space_group": "C2/m", "property": "refractive index and optical absorption", "method": {"name": "r²SCAN+rVV10 by independent particles, moved to HSE06's gap, without excitons, local fields, phonons or spin–orbit coupling", "program": "dft", "known_error": "In our tests on 54 crystals with direct gaps over 1.2 eV, it missed the refractive index measured below the gap by 3% on average, while Abbe numbers were about a quarter too high, and absorption near the edge was often only half the measured."}, "notes": ["The onsets rest on HSE06's gap, which is too narrow in such halides, and leave out excitons, which lower a real edge and so take back part of that error. In our tests on five, that gap lay from 1.5 eV under the measured edge of absorption to 0.3 above it.", "The remaining notes are on the crystal's structure and ground state.", "The gap of a halide in r²SCAN+rVV10 is typically 25 to 35% too narrow, by our tests."], "caution": "Some of these results are doubtful; see the notes after them.", "structure": {"cell": {"a": 16.501, "b": 9.672, "c": 8.102, "beta": 111.22}, "sites": [["Rb", "4i", 0.2743, 0, 0.8493], ["Ba", "2a", 0, 0, 0], ["Ba", "4h", 0, 0.2608, 0.5], ["Br", "4i", 0.1081, 0, 0.4227], ["Br", "4i", 0.3841, 0, 0.5642], ["Br", "8j", 0.1188, 0.2226, 0.9067]], "relaxed_in": "r²SCAN+rVV10", "starting_structure": "a calculated one from the Alexandria database"}, "values": {"refractive_index_at_long_wavelengths": 1.62, "electronic_permittivity": 2.63, "refractive_index_at_589_nm": 1.65, "refractive_index_at_589_nm_by_polarisation": {"perpendicular to the bc plane": 1.64, "along c": 1.65, "along b": 1.65}, "birefringence_at_long_wavelengths": 0.016, "birefringence_at_589_nm": 0.017, "abbe_number": 35, "onset_of_direct_absorption_at_1_per_μm_eV": 5.82, "onset_above_band_gap_eV": 0.15, "onset_of_direct_absorption_at_10_per_μm_eV": 6.25, "direct_absorption_at_589_nm_per_μm": 0, "efficiency_of_an_ideal_solar_cell_0.5_μm_thick_by_direct_absorption_percent": 0.0}, "ground_state": {"method": "r²SCAN+rVV10", "program": "dft", "energy_above_hull_meV_per_atom": 114, "magnetic_order": "none"}, "notes_on_the_results": {"notes": ["Every transition is moved up by 0.66 eV, which makes the least direct gap 5.70 eV, as in HSE06. The band gap in HSE06 is 5.67 eV, and without phonons nothing is absorbed between the two.", "The transition across r²SCAN+rVV10's least direct gap, at Γ, is allowed: its Kane energy 2|p|²/m is 1.20 eV, as a mean over polarisations.", "Some polarisation reaches 1 per μm at 5.73 eV, and at 5.91 eV all of them do, a spread of 0.18 eV. The first polarisation lies perpendicular to the bc plane and the last at 6° from c, 83° apart.", "Up to 13 eV, the mean ε₂, smoothed by 0.1 eV, has peaks of 3.4 at 8.0 eV and 3.9 at 9.1 eV.", "Spin–orbit coupling, which is left out, narrows the band gap by 0.08 eV, and may move the onsets by as much."]}, "run_times": {"this_property": ["HSE06 single point with band energies (13 atoms, 8 k-points, bands at 4 k-points): 14 s on 16 vCPUs (Intel Xeon).", "r²SCAN+rVV10 single point with independent-particle optics (13 atoms, 32 k-points, 16-point k-mesh for the optics, 166 bands, k·p interpolation between the k-points): 83 s on 4 vCPUs (Intel Xeon).", "r²SCAN+rVV10 single point with independent-particle optics (13 atoms, 32 k-points, 1 k-point for the optics, 66 empty bands): 55 s on 4 vCPUs (Intel Xeon).", "Together these used 13 vCPU-minutes."]}}